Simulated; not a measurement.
{"molecule": "SiHMe2", "what": "The cross section and rate for the ionisation of hydridodimethylsilicon by electrons, with its polarisability, in the gas", "formula": "C2H7Si", "ligands": {"Me": "methyl"}, "about": "Each species is calculated as one molecule in vacuum, in its lowest form found. Molecules are chosen to fill series, and some have never been made.", "series": ["The ions of MHMe2, in the gas", "The ions of SiMe2X, in the gas", "The ions of SiHX2, in the gas", "The ions of SiHₙMe2, in the gas", "The ions of SiH₃₋ₙMeₙ, in the gas", "The ions of SiHMeₙ, in the gas"], "method": {"structure": "The lowest form found of the neutral, a doublet, from starts that the learned potential OrbMol-v2 proposed. It was relaxed in ωB97X-D3(BJ), in PySCF.", "cross_section": "The binary-encounter-Bethe (BEB) model of Kim and Rudd (Phys. Rev. A 50, 3954), a formula with no fitted constant, on the binding and kinetic energies of Hartree–Fock orbitals from PySCF 2.15.1. Those are in def2-TZVP. The level with the largest share (96%) of the orbital that ωB97X-D3(BJ)'s ion lacks is moved to ωB97M-V's vertical ionisation energy, as is any that lies above that, and the others keep Hartree–Fock's energies, which are often too deep. The rates depend strongly on those levels, so they're rougher than the peak. It's the total over all the ions that a collision gives, but leaves out excitation followed by autoionisation. Orbitals of like energies are listed together. Atoms beyond Ne have that basis uncontracted, and SBKJC core potentials, after Huo and Kim (Chem. Phys. Lett. 319, 576). Ionisation from those cores is left out.", "on_G₀W₀'s_levels": "The same sum, on ωB97X-D3(BJ)'s orbitals in that basis, with their binding energies from PySCF's G₀W₀ (density-fitted, by analytic continuation), and with no level moved. Each estimates a band of the photoelectron spectrum, without spin–orbit coupling, though beyond about 20 eV a real band often breaks up into satellites. Levels that DFT puts deeper than 40 eV only keep DFT's energies, and are marked so. A level's make-up is Löwdin's, in the free atoms' orbitals. Each spin has levels of its own, which only roughly stand for the ion's multiplets.", "dipole_and_polarisability": "ωB97M-V without its VV10 term, in PySCF, with all electrons in x2c-TZVPPall and diffuse functions. The polarisability is the electronic part alone, from the dipole in small static fields."}, "checks_against_measurements": ["On 13 measured peak cross sections of main-group molecules (etchants, CO2 and halides of Si, Ga, Ge and Sn), BEB on Hartree–Fock's levels is off by a mean of 1.54 Å² (20.6%), and it misses the limits that were set beforehand (20% in values, 50% in their differences, and 85% of those with the right sign). Its mean signed error is -9.8%, and its largest is 3.71 Å². Its differences between related molecules are 38% off, and 10 of the 11 that are clearly not zero have the right sign. On those 13, BEB on G₀W₀'s levels is off by 22.7%, and misses the limits too. On 7 more (alcohols, oxides of nitrogen and C2H2), which are too few to judge, the two are off by 12.5% and 20.6%, or 16.1% and 19.5% with a rough value for SiMe4.", "The rates, and the cross sections away from the peak, aren't checked.", "On 240 measured photoelectron bands up to 20 eV, of 50 small closed-shell molecules with no metal (matched in order), G₀W₀ is off by a mean of 0.24 eV (1.6%) and at most 1.0 eV, which passes the limit of 3% that was set beforehand. On 58 measured first bands of closed shells, many with heavy atoms, G₀W₀ is off by a mean of 0.15 eV (1.3%) and at most 0.5 eV, which passes the limit of 3% that was set beforehand. Radicals' aren't checked.", "On 16 measured polarisabilities (of hydrides, halides, three metallocenes and OsO4), ωB97M-V is off by a mean of 0.31 Å³ (3.6%), which passes the limit of 6% that was set beforehand, as do its trends. It had no case like this one, so this counts as unchecked."], "vertical_ionisation_energy_eV": {"ωB97M-V": 7.53, "PBE0-D3(BJ)": 7.73, "r²SCAN-D4": 7.79, "B2GP-PLYP-D3(BJ)": 7.64, "CCSD(T)": 7.7}, "Hartree–Fock_orbitals_[binding_eV,kinetic_eV,electrons]": [[8.4, 16.0, 1, "moved to the ionisation energy"], [12.0, 27.6, 2], [12.2, 20.9, 2], [14.9, 25.9, 4], [15.3, 24.1, 3], [15.5, 23.2, 1], [17.0, 15.8, 1], [18.0, 15.1, 1], [25.2, 33.2, 2], [26.0, 29.8, 2], [304.9, 435.9, 4]], "BEB_cross_section_Å²": {"8 eV": 0.0901, "10 eV": 0.482, "12 eV": 0.82, "15 eV": 1.76, "20 eV": 4.1, "30 eV": 7.28, "50 eV": 9.58, "70 eV": 9.86, "100 eV": 9.34, "200 eV": 7.12, "500 eV": 4.04, "1000 eV": 2.42}, "its_peak": {"eV": 66, "Å²": 9.87}, "BEB_rate_coefficient_for_Maxwellian_electrons_m³_per_s": {"kT = 2 eV": {"value": 5.4e-16, "with_the_methods'_highest_and_lowest_ionisation_energies": [4.6e-16, 5.4e-16]}, "kT = 3 eV": {"value": 3.1e-15, "with_the_methods'_highest_and_lowest_ionisation_energies": [2.8e-15, 3.1e-15]}, "kT = 5 eV": {"value": 1.6e-14, "with_the_methods'_highest_and_lowest_ionisation_energies": [1.5e-14, 1.6e-14]}, "kT = 10 eV": {"value": 7.5e-14, "with_the_methods'_highest_and_lowest_ionisation_energies": [7.3e-14, 7.5e-14]}}, "on_G₀W₀'s_levels": {"G₀W₀_levels_[binding_eV,kinetic_eV,electrons,make-up]": [[7.9, 16.1, 1, "70% Si 3p"], [11.4, 28.2, 2, "69% C 2p"], [11.6, 21.3, 1, "43% H 1s, 29% C 2p"], [11.8, 21.4, 1, "44% H 1s, 29% C 2p"], [14.2, 26.4, 4, "59% C 2p, 37% H 1s"], [14.6, 24.1, 4, "58% C 2p, 34% H 1s"], [15.9, 16.0, 1, "35% C 2p, 32% Si 3s"], [16.5, 15.6, 1, "36% Si 3s, 32% C 2p"], [22.4, 34.1, 2, "52% C 2s, 38% H 1s"], [22.9, 30.0, 2, "50% C 2s, 35% H 1s"], [279.1, 435.5, 4, "99% C 1s", "DFT's"]], "BEB_cross_section_Å²": {"8 eV": 0.0104, "10 eV": 0.355, "12 eV": 0.755, "15 eV": 1.9, "20 eV": 4.54, "30 eV": 8.0, "50 eV": 10.4, "70 eV": 10.6, "100 eV": 10.0, "200 eV": 7.59, "500 eV": 4.29, "1000 eV": 2.56}, "its_peak": {"eV": 64, "Å²": 10.6}, "BEB_rate_coefficient_for_Maxwellian_electrons_m³_per_s": {"kT = 2 eV": 4.6e-16, "kT = 3 eV": 3e-15, "kT = 5 eV": 1.7e-14, "kT = 10 eV": 8.2e-14}, "agreement": "Its first level, at 7.94 eV, is 5% above ωB97M-V's vertical ionisation energy. Its peak is 8% above that on Hartree–Fock's levels, and its rate at kT = 3 eV is 2% below theirs."}, "in_ωB97M-V": {"dipole_moment_D": 0.85, "mean_polarisability_Å³": 8.84}, "atoms_in_ωB97X-D3(BJ)_Å": "Si 0.000 0.000 0.000; H -1.220 0.477 0.717; C 1.411 1.215 0.257; H 2.303 0.903 -0.292; H 1.671 1.272 1.320; H 1.137 2.217 -0.080; C 0.465 -1.721 0.598; H 0.714 -1.695 1.665; H -0.359 -2.424 0.460; H 1.334 -2.103 0.057", "run_times": ["ωB97X-D3(BJ) relaxations of a neutral species, with its vibrations, and its single points in four functionals and with spin–orbit coupling, and its ions at that structure, its Hartree–Fock orbitals and its dipole in small fields, in PySCF (10 atoms): 373 s on 4 vCPUs (AMD EPYC).", "ωB97X-D3(BJ) single points of a neutral and its cation, with the neutral's Hartree–Fock orbitals and G0W0 levels, in PySCF (10 atoms): 25 s on 4 vCPUs (AMD EPYC)."]}